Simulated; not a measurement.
{"material": "Ag₃Sn with In on 2 of 6 Sn sites", "family": "alloyed compounds of solder joints and wire bonds", "design": {"compound": "Ag3Sn", "pad_additive": "none", "pad_percent": 50, "solder_additive": "In", "solder_percent": 40}, "formula": "Ag9Sn2In", "started_from": "a measured structure of the plain compound (Fairhurst and Cohen, Acta Crystallographica B, 1972; Crystallography Open Database 9011118)", "space_group_of_that_start": "Pmmn", "method": "r²SCAN, at 0 K, with the cell and atoms relaxed and without spin–orbit coupling", "check_against_measurements": {"summary": "For plain compounds the change of volume passed its check against diffraction, where differences between two missed by 1.6 percentage points (root mean square, 106 crystals), or 2.1 for those of Fe and Co (19). So did an additive's effect on it in alloys without Fe or Co, missing by 0.8 in 10 series. The heat was compared with calorimetry on 52 crystals, and on 11 additions, whose effects it missed by 3.7 kJ for each mole of atoms, against a bar of 2.5, and the energy above rivals is unchecked.", "properties": {"change of volume": {"bar": "missed, with an error in an additive's effect of 1.01 percentage points in alloys with Fe or Co, the only ones that missed, against a bar of 1 and 1.7 for predicting no change", "least_change_taken_as_resolved": "2.2 percentage points"}, "heat of reaction": {"bar": "missed, with an error in a change of 11 kJ for each mole of atoms, against a bar of 8 and 27 for predicting no change", "least_change_taken_as_resolved": "11.1 kJ/mol of atoms"}}}, "warnings": "The compound is in the lowest of the ordered structures that were tried, which isn't always the one that is known, and it may form only when hot or under pressure. Most measured compounds of Cu, Ni, Fe and Co give out more heat than is calculated, so a positive heat needn't mean that one doesn't form. The rivals are the elements and a list of binary compounds, calculated in the same way, with no solid solutions or ternary compounds. Phonons aren't tested.", "volume_change_on_forming_from_the_solid_elements_percent": -5.54, "heat_of_formation_kJ_per_mole_of_atoms": -2.71, "energy_above_its_rivals_kJ_per_mole_of_atoms": -0.38, "rivals_lowest_mixture_by_shares_of_the_atoms": {"Ag": 0.062, "Ag3Sn": 0.667, "Ag9In4": 0.271}, "largest_move_of_an_atom_on_relaxing_angstrom": 0.03, "largest_strain_of_the_cells_shape_percent": 0.3, "passes_the_test_of_stability": true, "test_of_stability": "On relaxing, no atom moves by over 0.6 Å and the cell's shape strains by at most 12%. The crystal also lies at most 5 kJ for each mole of atoms above its rivals, or, if the compound without additives already lies above its own rivals, at most 5 kJ more than that.", "volume_cubic_angstrom_per_atom": 18.655, "density_g_per_cm3": 9.814, "structure_before_relaxing": {"cell_angstrom": [[7.0761, 0.0, 0.0], [3.2516, 6.95, 0.0], [0.5729, 1.5821, 9.1163]], "symbols": ["Ag", "Ag", "Ag", "Ag", "Ag", "Ag", "In", "Sn", "Ag", "Ag", "Ag", "Ag", "Ag", "Ag", "Sn", "In", "Ag", "Ag", "Ag", "Ag", "Ag", "Ag", "Sn", "Sn"], "fractional_positions": [[0.5518, 0.9741, 0.7759], [0.78153, 0.35923, 0.89077], [0.9746, 0.6377, 0.8623], [0.0254, 0.3623, 0.1377], [0.14127, 0.30437, 0.69563], [0.19207, 0.02897, 0.97103], [0.38753, 0.30623, 0.94377], [0.9458, 0.0271, 0.7229], [0.21847, 0.64077, 0.10923], [0.4482, 0.0259, 0.2241], [0.64127, 0.30437, 0.19563], [0.69207, 0.02897, 0.47103], [0.80793, 0.97103, 0.02897], [0.85873, 0.69563, 0.30437], [0.0542, 0.9729, 0.2771], [0.61247, 0.69377, 0.05623], [0.88513, 0.30743, 0.44257], [0.11487, 0.69257, 0.55743], [0.30793, 0.97103, 0.52897], [0.35873, 0.69563, 0.80437], [0.4746, 0.6377, 0.3623], [0.5254, 0.3623, 0.6377], [0.72087, 0.63957, 0.61043], [0.27913, 0.36043, 0.38957]]}, "structure_after_relaxing": {"cell_angstrom": [[7.0648, 0.0082, -0.0152], [3.2545, 6.9537, 0.0027], [0.5542, 1.5954, 9.1197]], "symbols": ["Ag", "Ag", "Ag", "Ag", "Ag", "Ag", "In", "Sn", "Ag", "Ag", "Ag", "Ag", "Ag", "Ag", "Sn", "In", "Ag", "Ag", "Ag", "Ag", "Ag", "Ag", "Sn", "Sn"], "fractional_positions": [[0.55104, 0.97494, 0.77856], [0.77972, 0.35992, 0.89299], [0.97479, 0.6364, 0.86284], [0.02521, 0.3636, 0.13716], [0.1417, 0.30416, 0.69693], [0.19399, 0.02962, 0.97219], [0.38771, 0.30638, 0.944], [0.94576, 0.0266, 0.72428], [0.22028, 0.64008, 0.10701], [0.44896, 0.02506, 0.22144], [0.63879, 0.3061, 0.19424], [0.69157, 0.02773, 0.47032], [0.80601, 0.97038, 0.02781], [0.8583, 0.69584, 0.30307], [0.05424, 0.9734, 0.27572], [0.61229, 0.69362, 0.056], [0.88391, 0.30722, 0.44218], [0.11609, 0.69278, 0.55782], [0.30843, 0.97227, 0.52968], [0.36121, 0.6939, 0.80576], [0.47566, 0.63788, 0.36112], [0.52434, 0.36212, 0.63888], [0.72041, 0.63899, 0.61143], [0.27959, 0.36101, 0.38857]]}, "additives_sites": "One ordered arrangement, the lowest that the learned potential PET-MAD found on relaxing candidates. It also gave the starting volume.", "unused_percentage": "Where the design's additive is \"none\", nothing is added, and the percentage beside it has no effect.", "run_times": ["search of arrangements with the learned potential PET-MAD (24 atoms): 19 s on 16 vCPUs (AMD EPYC).", "r²SCAN relaxation of the cell (24 atoms): 215 s on 16 vCPUs (Intel Xeon).", "r²SCAN relaxation of the cell (24 atoms): 436 s on 60 vCPUs (Intel Xeon).", "r²SCAN bands in the DFT code (24 atoms): 89 s on 60 vCPUs (Intel Xeon)."]}